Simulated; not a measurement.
{"formula": "C6H4Ag2N4", "space_group": "P2_1/c", "property": "Seebeck coefficient against doping and temperature", "of": {"carriers": "electrons"}, "method": {"name": "Boltzmann equation at a constant relaxation time, on HSE06's bands with spin–orbit coupling, as our own script fitted them to its levels and r²SCAN's", "program": "The DFT code and BoltzTraP2 26.3.1", "known_error": "In our only tests with gaps over 1 eV in r²SCAN, on three oxides and TiCoSb, whose gaps reach 2.2 eV, it fell short of all 14 measured coefficients, typically by a third. Our checks add no k-points between the lines that a note describes, so a value can occasionally be off by several times what they show, above all where many bands cross near an edge, as in a supercell."}, "notes": ["Each mass is that of one parabolic band with as many electrons and the same conductivity or Seebeck coefficient.", "While one sign of carrier conducts, the coefficient depends on how the relaxation time changes with energy, and not on its length. The second set of values has scattering in proportion to the density of states, which in doped crystals missed measurements by more, nearly always falling short, and sometimes had the wrong sign.", "The highest power factor is sought among the dopings of 10¹⁷ to 10²¹ per cm³ that give the coefficient the carriers' own sign, and leave the Fermi level within 0.5 eV of the gap.", "Doping only moves the Fermi level in the static crystal's bands, which is crude at 10²¹ per cm³. Phonon drag and polarons are left out, and whether the crystal can be so doped or so heated isn't calculated.", "The remaining notes are on the crystal's structure and ground state.", "The gap in r²SCAN+rVV10 is typically 20 to 30% too narrow, by our tests."], "caution": "Some of these results are doubtful; see the notes after them.", "values": {"net_doping_per_cm3": [1e+18, 1e+19, 1e+20, 1e+21], "seebeck_coefficient_microvolt_per_K": {"300 K": [-594, -395, -197, -35], "600 K": [-651, -452, -254, -69], "900 K": [-685, -487, -289, -99]}, "seebeck_coefficient_with_scattering_by_density_of_states_microvolt_per_K": {"300 K": [-591, -393, -195, -29], "600 K": [-645, -447, -248, -55], "900 K": [-673, -475, -276, -75]}, "seebeck_coefficient_by_axis_microvolt_per_K": {"best conducting": {"300 K": [-590, -392, -193, -30], "600 K": [-645, -446, -248, -61], "900 K": [-676, -478, -279, -86]}, "second": {"300 K": [-604, -406, -208, -41], "600 K": [-663, -465, -266, -78], "900 K": [-697, -499, -300, -106]}, "third": {"300 K": [-536, -338, -143, null], "600 K": [-618, -420, -228, -164], "900 K": [-761, -564, -379, -296]}}, "conductivity_over_relaxation_time_1e18_per_ohm_m_s": {"300 K": [0.017, 0.17, 1.7, 16], "600 K": [0.017, 0.17, 1.7, 15], "900 K": [0.016, 0.16, 1.6, 14]}, "conductivity_over_relaxation_time_by_axis_1e18_per_ohm_m_s": {"best conducting": {"300 K": [0.034, 0.34, 3.3, 27], "600 K": [0.031, 0.31, 3.1, 26], "900 K": [0.029, 0.29, 2.8, 24]}, "second": {"300 K": [0.017, 0.17, 1.8, 19], "600 K": [0.018, 0.18, 1.8, 19], "900 K": [0.018, 0.18, 1.8, 18]}, "third": {"300 K": [0.0011, 0.011, 0.093, null], "600 K": [0.00074, 0.0073, 0.067, 0.53], "900 K": [0.00073, 0.0073, 0.072, 0.97]}}, "fermi_level_above_the_conduction_band_bottom_eV": {"300 K": [-0.12, -0.06, 0.01, 0.19], "600 K": [-0.29, -0.17, -0.04, 0.18], "900 K": [-0.47, -0.29, -0.1, 0.17]}, "conductivity_mass_in_electron_masses": {"300 K": [1.6, 1.6, 1.6, 1.8], "600 K": [1.7, 1.7, 1.7, 1.9], "900 K": [1.8, 1.8, 1.8, 2.0]}, "seebeck_mass_in_electron_masses": {"300 K": [2.2, 2.2, 2.0, 1.2], "600 K": [1.7, 1.7, 1.6, 1.2], "900 K": [1.5, 1.5, 1.4, 1.2]}, "highest_power_factor_over_relaxation_time_1e10_W_per_m_K2_s": {"300 K": 6.9, "600 K": 13, "900 K": 18}, "doping_at_that_power_factor_per_cm3": {"300 K": 1e+20, "600 K": 3e+20, "900 K": 4e+20}, "seebeck_coefficient_at_that_power_factor_microvolt_per_K": {"300 K": -171, "600 K": -172, "900 K": -174}, "gap_of_these_bands_eV": 3.41}, "structure": {"cell": {"a": 9.219, "b": 5.919, "c": 6.381, "beta": 95.72}, "sites": [["Ag", "4e", 0.0027, 0.1963, 0.1777], ["C", "4e", 0.3305, 0.6938, 0.9821], ["C", "4e", 0.3353, 0.15, 0.3497], ["C", "4e", 0.424, 0.5106, 0.9605], ["N", "4e", 0.197, 0.6445, 0.8921], ["N", "4e", 0.2001, 0.0671, 0.3085], ["H", "4e", 0.3526, 0.6448, 0.5572], ["H", "4e", 0.3611, 0.1823, 0.7984]], "relaxed_in": "r²SCAN+rVV10", "starting_structure": "a measured one from the Crystallography Open Database"}, "ground_state": {"method": "r²SCAN+rVV10", "program": "dft", "energy_above_hull_meV_per_atom": 310, "magnetic_order": "none"}, "notes_on_the_results": {"notes": ["The bands are r²SCAN's, corrected by a fit to HSE06's own levels at 48 k-points. Near the edges the fit misses a point that is left out of it by about 11 meV, on average.", "The bands have a gap of 3.41 eV, against a gap of 2.82 eV in r²SCAN with spin–orbit coupling.", "Within 0.3 eV of their bottom, the conduction bands have minima at the zone-boundary point k = (0.5, 0, 0) (one valley). Here k is in the reciprocal axes of the conventional cell. Valleys with a barrier of under 15 meV between them count as one. Where two bands cross, the interpolation can make the crossing look like a valley.", "The sums count the calculated bands' states within 1.2 eV of the band edges, with BoltzTraP2's limit on the Fermi function's argument (fd._FD_XMAX) set to 60. For the second set, our script finds the mean squared velocity at each energy in bins of 0.005 meV, on up to eight randomly shifted k-meshes.", "BoltzTraP2 interpolated the bands from 514 k-points that symmetry leaves distinct, and misses further points near the edges by about 1 meV. The crystal's lattice planes lie up to 9.2 Å apart, so each k-point near a band edge was put on a line of 12 across the zone, at right angles to those planes. As a check, the sums were repeated with lines of half as many, and with a Fourier series that is smoother from one line to the next, each time with other random shifts. That changes the given tables of Seebeck coefficients and conductivities by 2% or less, with a coefficient's size taken as at least 86 μV/K and at most 500. The values along an axis are null wherever it conducts under 2% as well as the best, since the fit's errors of a few meV can exceed the bands' own dispersion along it.", "The values without an axis are for grains of all orientations side by side. In so low a symmetry the axes are the conductivity's principal ones, which are found anew at each doping and temperature. It can conduct under 5% as well along the third as it does at best, so the coefficient there is of little use.", "The remaining notes are on the crystal's structure and ground state.", "Its volume ends 6% smaller than in the measured structure from which it began. The calculation leaves out thermal and zero-point expansion."]}, "run_times": {"this_property": ["r²SCAN single point (32 atoms, 24 k-points): 12 s on 4 vCPUs (AMD EPYC).", "r²SCAN single point (32 atoms, 120 k-points): 12 s on 16 vCPUs (AMD EPYC).", "r²SCAN single point with band energies, 2 runs (32 atoms, 24 k-points): 6 s (bands at 15 k-points) and 12 s (bands at 85 k-points) on 16 vCPUs (AMD EPYC).", "r²SCAN single point with band energies (32 atoms, 24 k-points, bands at 10 k-points): 14 s on 4 vCPUs (AMD EPYC).", "r²SCAN+SOC single point with band energies, 6 runs (32 atoms, 24 k-points): from 9 s (bands at 6 k-points) to 66 s (bands at 81 k-points) on 16 vCPUs, summing to 3.2 min.", "Gaussian-process model of a hybrid's correction to the bands, 4 runs: 1 to 2 s each on 4 vCPUs (Intel Xeon), summing to 5 s.", "HSE06+SOC single point with band energies, 4 runs (32 atoms, 12 k-points, light settings): from 1.7 min (bands at 9 k-points) to 3.2 min (bands at 12 k-points) on 32 vCPUs (Intel Xeon), summing to 8.8 min.", "r²SCAN+SOC single point with band energies, 5 runs (32 atoms, 24 k-points): from 54 s (bands at 72 k-points) to 3.0 min (bands at 71 k-points) on 16 vCPUs (Intel Xeon), summing to 9.4 min.", "BoltzTraP2, band interpolation and Boltzmann transport, 3 runs (32 atoms, 9 bands): from 13 s to 17 s (both of those: 514 irreducible k-points) on 4 vCPUs (AMD EPYC), summing to 45 s.", "BoltzTraP2, band interpolation and search for valleys (32 atoms, 9 bands, 161 irreducible k-points): 3 s on 4 vCPUs (AMD EPYC).", "Together these used 8.3 vCPU-hours."]}}